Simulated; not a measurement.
{"formula": "Ag5BiO4", "space_group": "P2_1/c", "property": "surface energy and band edges", "of": {"face": "(0 1 0)", "terminations": ["AgO2 (out of AgO3), with 4 Ag at 1.22 Å beneath it as cut", "O, with Bi at 0.24 Å, O (out of AgO3) at 0.40 Å and 2 Ag at 1.21 Å beneath it as cut"]}, "method": {"name": "r²SCAN on a slab", "program": "dft"}, "notes": ["The cut isn't flat, but goes round some atoms.", "The slab's two sides differ, so its energy and stress are their means, and any pair of numbers is in the order of the terminations.", "The slab is bare and stoichiometric. A learned potential (PET-OMat) chose its cut.", "The values leave out spin–orbit coupling.", "The remaining notes are on the crystal's structure and ground state.", "r²SCAN puts Cu's and Ag's filled d levels too high, so such a compound's gap is typically 0.8 to 1.5 eV too narrow, and can close."], "caution": "Some of these results are doubtful; see the notes after them.", "values": {"mean_surface_energy_J_per_m2": null, "ionisation_energy_eV": null, "electron_affinity_eV": null}, "structure": {"cell": {"a": 5.902, "b": 8.885, "c": 13.746, "beta": 113.9}, "sites": [["Ag", "2a", 0, 0, 0], ["Ag", "2d", 0.5, 0, 0.5], ["Ag", "4e", 0.1121, 0.1409, 0.6472], ["Ag", "4e", 0.1156, 0.2305, 0.3751], ["Ag", "4e", 0.209, 0.5085, 0.7451], ["Ag", "4e", 0.3743, 0.7278, 0.1224], ["Bi", "4e", 0.4161, 0.6202, 0.3769], ["O", "4e", 0.0535, 0.6339, 0.3795], ["O", "4e", 0.1952, 0.593, 0.1943], ["O", "4e", 0.4314, 0.1377, 0.9422], ["O", "4e", 0.4667, 0.6379, 0.8704]], "relaxed_in": "r²SCAN", "starting_structure": "a measured one from the Crystallography Open Database", "slab": {"atoms": 120, "thickness_A": 26.7, "surface_cell": {"a": 5.9, "b": 12.57, "gamma": 91.5}}}, "ground_state": {"method": "r²SCAN", "program": "dft", "energy_above_hull_meV_per_atom": 0, "magnetic_order": "none"}, "notes_on_the_results": {"notes": ["As cut, the slab has an electric field inside, from a polar cut or from charge that passes between its sides, and it wasn't relaxed. Another termination of this face needn't have one. Such a field tilts a slab's levels, and makes its energy depend on its thickness. So its figures are unreliable, and none is given as a value.", "The cut breaks 5.4 Bi–O (2.16 to 2.45 Å) and 4.0 Ag–O (2.17 to 2.19 Å) bonds per nm², besides 8.1 Ag–Ag (2.91 to 3.18 Å) contacts, for the two new faces together."], "on_the_method": {"known_error": "None applies, since it gives no value."}}, "run_times": {"this_property": ["The learned potential PET-OMat, first guess at the structure, which DFT may not use (40 atoms): 18 s on 4 vCPUs (Intel Xeon).", "The learned potential PET-OMat, screening and relaxations of candidate slabs, 4 runs: from 88 s (at most 128 atoms, 1 face) to 9.4 min (at most 128 atoms, 12 faces) on 16 vCPUs, summing to 16 min.", "r²SCAN relaxation in a fixed cell, 8 runs (cell with vacuum): from 43 s (40 atoms, 6 k-points, 9 steps) to 3.7 min (120 atoms, 6 k-points, 8 steps) on 16 vCPUs (AMD EPYC), summing to 17 min.", "r²SCAN single point, 19 runs: from 12 s (40 atoms, 30 k-points) to 15 min (120 atoms, 50 k-points, cell with vacuum) on 16 vCPUs (AMD EPYC), summing to 35 min.", "r²SCAN single point (40 atoms, 6 k-points, cell with vacuum): 50 s on 4 vCPUs (AMD EPYC).", "r²SCAN single point with band energies, 5 runs: from 15 s (40 atoms, 18 k-points, bands at 1 k-point) to 7.6 min (120 atoms, 8 k-points, bands at 22 k-points, cell with vacuum) on 16 vCPUs (AMD EPYC), summing to 21 min.", "r²SCAN single point with band energies (40 atoms, 16 k-points, bands at 1 k-point): 37 s on 4 vCPUs (AMD EPYC).", "HSE06 single point with band energies (40 atoms, 16 k-points, bands at 4 k-points): 61 s on 32 vCPUs (AMD EPYC).", "HSE06 single point, 4 runs (cell with vacuum): from 79 s (40 atoms, 6 k-points) to 4.6 min (80 atoms, 4 k-points) on 16 vCPUs (AMD EPYC), summing to 12 min.", "Together these used 28 vCPU-hours.", "These runs were for 5 cuts of its faces together."]}}